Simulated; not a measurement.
{"formula": "K3CaMg2F9", "space_group": "P-3m1", "property": "refractive index and optical absorption", "method": {"name": "r²SCAN by independent particles, moved to HSE06's gap, without excitons, local fields, phonons or spin–orbit coupling", "program": "dft", "known_error": "In our tests on 54 crystals with direct gaps over 1.2 eV, it missed the refractive index measured below the gap by 3% on average, while Abbe numbers were about a quarter too high, and absorption near the edge was often only half the measured."}, "notes": ["The onsets rest on HSE06's gap, which is too narrow in such halides, and leave out excitons, which lower a real edge and so take back part of that error. In our tests on five, that gap lay from 1.5 eV under the measured edge of absorption to 0.3 above it.", "The remaining notes are on the crystal's structure and ground state.", "The gap of a halide in r²SCAN is typically 25 to 35% too narrow, by our tests."], "structure": {"cell": {"a": 5.808, "c": 7.172}, "sites": [["K", "1a", 0, 0, 0], ["K", "2d", "1/3", "2/3", 0.326], ["Ca", "1b", 0, 0, 0.5], ["Mg", "2d", "1/3", "2/3", 0.8453], ["F", "3e", 0.5, 0, 0], ["F", "6i", 0.1753, 0.8247, 0.6832]], "relaxed_in": "r²SCAN", "starting_structure": "a calculated one from the Alexandria database"}, "values": {"refractive_index_at_long_wavelengths": 1.41, "electronic_permittivity": 1.99, "refractive_index_at_589_nm": 1.42, "birefringence_at_long_wavelengths": 0.002, "birefringence_at_589_nm": 0.002, "abbe_number": 120, "onset_of_direct_absorption_at_1_per_μm_eV": 9.46, "onset_above_band_gap_eV": 0.31, "onset_of_direct_absorption_at_10_per_μm_eV": 10.04, "direct_absorption_at_589_nm_per_μm": 0, "efficiency_of_an_ideal_solar_cell_0.5_μm_thick_by_direct_absorption_percent": 0.0}, "ground_state": {"method": "r²SCAN", "program": "dft", "energy_above_hull_meV_per_atom": 14, "magnetic_order": "none"}, "notes_on_the_results": {"notes": ["Every transition is moved up by 1.29 eV, which makes the least direct gap 9.25 eV, as in HSE06. The band gap in HSE06 is 9.15 eV, and without phonons nothing is absorbed between the two.", "The transition across r²SCAN's least direct gap, at Γ, is forbidden or nearly so: its Kane energy 2|p|²/m is under 0.01 eV. The first transition at that point whose mean Kane energy is 1 eV or more lies 0.21 eV higher.", "Up to 16 eV, the mean ε₂, smoothed by 0.1 eV, has peaks of 1.8 at 11.9 eV, 2.6 at 13.0 eV and 1.4 at 15.3 eV."]}, "run_times": {"this_property": ["HSE06 single point with band energies (15 atoms, 36 k-points, bands at 3 k-points): 18 s on 16 vCPUs (Intel Xeon).", "r²SCAN single point with independent-particle optics (15 atoms, 100 k-points, 120 bands, k·p interpolation between the k-points): 2.7 min on 4 vCPUs (Intel Xeon).", "r²SCAN single point with independent-particle optics (15 atoms, 100 k-points, 1 k-point for the optics, 42 empty bands): 21 s on 4 vCPUs (Intel Xeon).", "Together these used 17 vCPU-minutes."]}}